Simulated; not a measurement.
{"formula": "ZnMnCrS4", "space_group": "Imma", "property": "band gap", "method": {"name": "HSE06, without phonons or spin–orbit coupling", "program": "dft", "known_error": "In our tests HSE06 and r²SCAN disagreed on which magnets are half-metals, as on Co₂MnSi and Co₂FeSi, and we have no test of one spin's gap against measurement."}, "notes": ["HSE06 exaggerates a metal's splitting of the spins, and can make a half-metal of one that really has no such gap, or no moments.", "The calculation keeps the crystal's symmetry, so it could miss a gap that needs orbitals or charges to order, or atoms to pair.", "The remaining notes are on the crystal's structure and ground state.", "Without a U, r²SCAN can turn an insulating sulfide or selenide with moments into a metal, as r²SCAN did GaV₄S₈ in our tests, though most such metals had no gap in HSE06 either.", "r²SCAN can give a metal moments that are too large, or that the real one lacks, and can choose the wrong order."], "values": {"band_gap_eV": 0.0, "gap_of_one_spin_eV": 1.84}, "structure": {"cell": {"a": 7.066, "b": 7.106, "c": 10.128}, "sites": [["Zn", "4e", 0, 0.25, 0.6284], ["Mn", "4c", 0.25, 0.25, 0.25], ["Cr", "4a", 0, 0, 0], ["S", "8h", 0, 0.016, 0.2375], ["S", "8i", 0.2312, 0.25, 0.0054]], "relaxed_in": "r²SCAN", "starting_structure": "a calculated one from the Alexandria database"}, "ground_state": {"method": "r²SCAN", "program": "dft", "energy_above_hull_meV_per_atom": 26, "band_gap_eV": 0.0, "magnetic_order": "ferromagnetic"}, "notes_on_the_results": {"notes": ["It is a half-metal in HSE06: the minority spin has a gap of 1.84 eV, with the Fermi level about 0.9 eV above the gap's lower edge.", "In r²SCAN it is a half-metal too."]}, "run_times": {"this_property": ["HSE06 single point with band energies, 2 runs (14 atoms, 4×4×4 k-mesh, bands at 5 k-points, spin-polarised): 5.2 to 9.7 min each on 16 vCPUs (AMD EPYC).", "PBEsol+U single point, 6 runs (14 atoms, 2×2×2 k-mesh, spin-polarised): 8 to 14 s each on 4 vCPUs (AMD EPYC), summing to 59 s.", "PBEsol+U search for the lowest filling of the orbitals (14 atoms, 2×2×2 k-mesh, spin-polarised, light settings): 8 s on 4 vCPUs (AMD EPYC).", "Together these used 4.0 vCPU-hours."]}}